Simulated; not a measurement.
{"material": "amorphous HfAl₂O₅", "defect": "O vacancy", "method": "These results are calculated by density functional theory, in the hybrid HSE06 unless a key names another functional. The film is modelled by 6 periodic cells, with no surface, which were chosen from 8 for a low energy and a wide gap. First the learned potential PET-MAD-S 1.6 quenched them from the melt at about 70 K/ps, with springs to keep hot anions from pairing. r²SCAN then aged each by keeping whichever of over 100 local disturbances lowered it, and r²SCAN+rVV10 relaxed it to zero stress. Plain r²SCAN then relaxed its atoms once more. Each site is a random O atom of a cell. The film only relaxes about the defect, and isn't melted or annealed with it. The search can move the defect by a bond or more, and to another place at each charge. Our plane-wave PAW DFT code relaxed each charge at fixed volume and spin, first in r²SCAN (500 eV) from distorted starts and from the neighbouring charges' structures, and then in HSE06 (450 eV) from the best of those, at the k-point (¼, ¼, ¼), with Γ too for the band edges. Spin–orbit coupling and zero-point motion are left out. Charged cells have Kumagai and Oba's correction, and vertical levels that of Gake et al., both in our own code, with the film's dielectric constants from perturbation theory in r²SCAN, at Γ in one to three of its cells.", "known_error": "In our tests, mostly on vacancies, H and main-group guests in oxides and nitrides, a site's thermodynamic level in HSE06 moved by 0.05 eV in VASP at the same structures (root mean square), by 0.2 in a cell four times as large, and by 0.2 with 60% more starts, which moved a mean of six sites by 0.1. Most hardly moved, and a few by 1 eV or more. Those starts moved HSE06's vertical levels by 0.4 eV, and formation energies in both HSE06 and r²SCAN by 0.2, apart from two sites in Si₃N₄. Where we compared them, HSE06's gaps of such cells lay from about 1.5 eV under measured ones (SiO₂ and AlN) to about 1 over (Nb₂O₅), so whether a level near an edge is in a real film's gap isn't settled.", "check_against_measurements": "In HSE06, eleven vertical levels in amorphous oxides were 0.9 eV from measured absorption, photoemission and detrapping energies (root mean square), which misses our bar of 0.6, though an absorption also has the attraction that these leave out. The error in a change was 1.2 eV, against 2.1 for predicting none. HSE06's thermodynamic levels in two silicate glasses failed against redox potentials in melts: under 80% of pairs were in order, and changes were worse than predicting none. A melt compensates each charge and these cells don't, and the errors follow the defect's charge, by about 1 eV for each unit.", "definitions": "A level is the Fermi level at which two relaxed charges are equal in energy, whatever barrier lies between them. A vertical level keeps the atoms of its first charge, and has no attraction between electron and hole. Each method's edges are its own highest filled and lowest empty levels of the same cell with nothing added. They can be tail states, and they and the film's own traps can lie on the miscoordinated atoms that a fast quench leaves. U is the level at which a charge gains an electron less that at which it loses one. It is given only at sites where every carrier is on or beside the defect, so its mean needn't be the difference of the mean levels. A carrier counts as spread if under about half of it lies in a sphere of 15 atoms' volume. So small a cell can't hold a shallow, hydrogen-like state. A state with no unpaired electron is spin-restricted. Each method has its own state of each charge, which is the lowest that it found, except that one with a spread carrier has to be 0.7 eV lower to count, and one with a carrier trapped elsewhere 0.5 eV. Charges that weren't tried can be lower, as the film itself can trap further carriers. A bond is any contact within 0.45 Å of the covalent radii's sum that no third atom bridges at over 80°. Formation energies have the Fermi level at the method's own valence edge, and exchange atoms with O₂ molecules. They leave out what the glass itself gained, where undoing the defect shows a gain. That as first relaxed is of the vacancy where it was made, with no search. An atom's spin or share is that in its Voronoi cell.", "charges_tried": ["+2", "+1", "0", "−1", "−2"], "site": "3 of 12", "place_angstrom": [7.96, 4.56, 1.71], "bonds_of_the_O_that_was_there_in_r2scan": "Al at 1.79, Al at 1.81, Al at 2.04, Hf at 2.37 Å", "the_host_cells_atoms_by_number_of_bonds_in_r2scan": {"Al": {"4": 9, "5": 15, "6": 4}, "Hf": {"6": 4, "7": 8, "8": 2}, "O": {"2": 1, "3": 47, "4": 22}}, "structure_before_relaxing_made_from_the_r2scan_host": {"lattice_angstrom": [[10.481, 0.263, -0.038], [0.264, 10.59, -0.136], [-0.039, -0.135, 10.837]], "positions_angstrom": {"Al1": [2.54, 3.18, 4.39], "Al2": [7.61, 3.88, 3.61], "Al3": [4.09, 4.8, 6.17], "Al4": [2.14, 8.14, 10.09], "Al5": [4.67, 5.15, 3.28], "Al6": [9.76, 1.92, 10.57], "Al7": [1.59, 0.49, 8.94], "Al8": [3.72, 10.26, 3.5], "Al9": [9.7, 6.68, 6.04], "Al10": [6.31, 9.16, 2.06], "Al11": [3.95, 3.42, 10.56], "Al12": [9.69, 4.06, 1.84], "Al13": [10.24, 7.91, 8.89], "Al14": [7.59, 6.3, 1.47], "Al15": [4.96, 1.39, 8.42], "Al16": [0.6, 8.87, 3.81], "Al17": [2.54, 2.82, 7.79], "Al18": [7.03, 5.8, 5.54], "Al19": [2.71, 5.88, 8.88], "Al20": [3.35, 7.82, 2.44], "Al21": [9.65, 8.5, 0.91], "Al22": [8.26, 8.24, 3.76], "Al23": [1.1, 8.61, 6.72], "Al24": [0.82, 0.79, 4.53], "Al25": [1.73, 5.48, 1.15], "Al26": [1.81, 6.0, 4.28], "Al27": [3.59, 10.35, 6.35], "Al28": [10.05, 3.88, 5.13], "Hf29": [7.59, 8.49, 7.12], "Hf30": [4.67, 6.72, 10.85], "Hf31": [1.92, 1.95, 1.38], "Hf32": [9.55, 1.03, 7.12], "Hf33": [7.17, 3.52, 10.49], "Hf34": [4.58, 7.74, 7.24], "Hf35": [7.5, 0.05, 9.79], "Hf36": [8.48, 0.85, 2.29], "Hf37": [7.74, 6.49, 9.3], "Hf38": [5.11, 1.92, 2.23], "Hf39": [4.42, 10.18, 0.06], "Hf40": [10.28, 4.29, 8.42], "Hf41": [7.05, 3.12, 7.06], "Hf42": [6.4, 0.3, 5.38], "O43": [5.92, 7.19, 5.9], "O44": [9.86, 8.2, 7.03], "O45": [2.31, 8.97, 3.36], "O46": [3.54, 5.99, 7.27], "O47": [9.78, 6.16, 9.02], "O48": [5.51, 3.45, 0.78], "O49": [1.46, 7.47, 8.39], "O50": [1.8, 4.37, 8.51], "O51": [10.19, 2.38, 1.48], "O52": [0.83, 7.2, 5.14], "O53": [5.82, 8.59, 0.39], "O54": [3.98, 3.45, 3.28], "O55": [5.61, 10.54, 9.31], "O56": [8.08, 6.46, 7.06], "O57": [5.83, 0.27, 1.38], "O58": [9.23, 0.88, 9.25], "O59": [10.29, 5.06, 6.48], "O60": [0.83, 10.07, 7.77], "O61": [8.57, 6.69, 4.64], "O62": [2.51, 3.87, 0.84], "O63": [0.13, 5.12, 1.5], "O64": [9.0, 2.91, 7.6], "O65": [8.76, 10.03, 0.68], "O66": [7.3, 4.57, 8.74], "O67": [1.02, 1.2, 10.51], "O68": [7.99, 1.82, 0.42], "O69": [9.35, 3.62, 10.21], "O70": [10.23, 0.31, 3.19], "O71": [5.78, 4.56, 6.37], "O72": [2.15, 6.3, 10.61], "O73": [7.14, 7.6, 2.54], "O74": [0.38, 8.28, 10.57], "O75": [5.58, 1.7, 6.75], "O76": [7.02, 2.29, 3.01], "O77": [7.91, 10.47, 7.52], "O78": [7.94, 1.5, 5.73], "O79": [4.77, 8.89, 3.0], "O80": [2.9, 8.75, 6.54], "O81": [3.98, 2.82, 8.86], "O82": [4.47, 6.33, 1.99], "O83": [0.94, 2.09, 8.15], "O84": [2.09, 6.49, 2.61], "O85": [7.81, 9.14, 5.25], "O86": [3.59, 5.64, 4.64], "O87": [0.47, 9.8, 5.34], "O88": [3.74, 1.65, 11.16], "O89": [6.23, 7.64, 8.49], "O90": [0.09, 1.95, 5.62], "O91": [8.02, 4.15, 5.43], "O92": [2.73, 9.84, 9.73], "O93": [4.16, 5.06, 9.86], "O94": [9.83, 8.37, 2.75], "O95": [8.5, 8.55, 9.11], "O96": [3.12, 0.86, 7.83], "O97": [5.28, 9.72, 6.41], "O98": [4.96, 0.77, 4.01], "O99": [6.61, 2.11, 9.07], "O100": [3.21, 0.46, 2.07], "O101": [6.57, 5.88, 0.04], "O102": [3.09, 3.32, 6.12], "O103": [1.64, 2.03, 3.42], "O104": [3.3, 8.44, 0.77], "O105": [1.22, 4.37, 4.44], "O106": [2.6, 0.41, 5.05], "O107": [7.59, 10.04, 3.11], "O108": [8.67, 7.14, 0.4], "O109": [3.78, 7.56, 9.22], "O110": [6.33, 5.11, 3.8], "O111": [9.38, 3.67, 3.52]}}, "gap_in_hse06_ev": 5.73, "gap_in_r2scan_ev": 4.53, "levels": [{"charges": "+2/+1", "above_valence_edge_in_hse06_ev": 4.55, "below_conduction_edge_in_hse06_ev": 1.18, "above_valence_edge_in_r2scan_ev": 3.68}, {"charges": "+1/0", "above_valence_edge_in_hse06_ev": 4.38, "below_conduction_edge_in_hse06_ev": 1.35, "above_valence_edge_in_r2scan_ev": 3.55}, {"charges": "0/−1", "above_valence_edge_in_hse06_ev": 4.7, "below_conduction_edge_in_hse06_ev": 1.03, "above_valence_edge_in_r2scan_ev": 3.83}, {"charges": "−1/−2", "above_valence_edge_in_hse06_ev": 5.35, "below_conduction_edge_in_hse06_ev": 0.38, "above_valence_edge_in_r2scan_ev": 4.46}, {"charges": "+2/0", "above_valence_edge_in_hse06_ev": 4.46, "below_conduction_edge_in_hse06_ev": 1.27, "above_valence_edge_in_r2scan_ev": 3.62}], "vertical_levels": [{"from_charge": "+1", "to_charge": "+2", "above_valence_edge_in_hse06_ev": 2.7, "below_conduction_edge_in_hse06_ev": 3.03}, {"from_charge": "0", "to_charge": "+1", "above_valence_edge_in_hse06_ev": 2.3, "below_conduction_edge_in_hse06_ev": 3.43}, {"from_charge": "−1", "to_charge": "0", "above_valence_edge_in_hse06_ev": 3.74, "below_conduction_edge_in_hse06_ev": 1.99}, {"from_charge": "−1", "to_charge": "−2", "above_valence_edge_in_hse06_ev": 6.11, "below_conduction_edge_in_hse06_ev": -0.38, "notes_on_hse06": ["Here it lies within the conduction band."]}, {"from_charge": "−2", "to_charge": "−1", "above_valence_edge_in_hse06_ev": 4.55, "below_conduction_edge_in_hse06_ev": 1.18}], "u_by_charge_in_hse06_ev": {"+1": -0.17, "0": 0.32, "−1": 0.64}, "neutral_formation_energy_as_first_relaxed_in_hse06_ev": 6.33, "neutral_formation_energy_as_first_relaxed_in_r2scan_ev": 6.62, "states_in_hse06": [{"charge": "+2", "unpaired_electrons": 0, "lowest_of_the_charges_tried_at_fermi_levels": "below 4.46 eV", "formation_energy_in_hse06_ev": -2.73, "formation_energy_in_r2scan_ev": -0.78, "correction_included_in_hse06_ev": 0.27, "O_atoms_that_moved_over_1.2_angstrom_and_may_have_moved_the_defect": 2, "unpaired_electrons_tried_in_either_method": [0], "starts": {"HSE06": 1, "r²SCAN": 14}, "largest_force_ev_per_angstrom": 0.006, "relaxed_positions_of_atoms_that_moved_over_0.15_angstrom": {"Al1": [2.73, 3.12, 4.41], "Al2": [7.44, 3.42, 3.97], "Al5": [4.8, 5.09, 3.33], "Al12": [9.6, 4.11, 2.08], "Al15": [4.84, 1.36, 8.54], "Al16": [0.62, 8.96, 3.66], "Al18": [6.95, 6.04, 5.5], "Al28": [10.38, 3.83, 5.06], "Hf29": [7.64, 8.58, 7.0], "Hf32": [9.69, 1.03, 7.19], "Hf41": [6.91, 3.13, 7.34], "Hf42": [6.29, 0.49, 5.47], "O43": [5.85, 7.34, 5.82], "O52": [0.89, 7.06, 5.27], "O54": [4.13, 3.41, 3.31], "O59": [10.09, 4.98, 6.34], "O61": [8.51, 6.82, 4.67], "O63": [0.13, 5.1, 1.73], "O64": [8.89, 2.91, 7.45], "O65": [8.82, 10.06, 0.53], "O71": [5.95, 4.65, 6.4], "O75": [5.47, 1.71, 6.92], "O76": [7.07, 2.2, 2.77], "O77": [8.01, 10.7, 7.27], "O78": [7.34, 2.33, 5.37], "O85": [7.75, 9.35, 5.16], "O89": [6.26, 7.78, 8.39], "O91": [9.15, 3.84, 3.81], "O95": [8.5, 8.68, 8.99], "O105": [1.38, 4.32, 4.46], "O107": [7.69, 9.97, 2.91], "O110": [6.47, 4.94, 3.98], "O111": [8.0, 4.6, 1.56]}}, {"charge": "+1", "unpaired_electrons": 1, "carriers": "on or beside the defect", "formation_energy_in_hse06_ev": 1.81, "formation_energy_in_r2scan_ev": 2.9, "correction_included_in_hse06_ev": 0.01, "O_atoms_that_moved_over_1.2_angstrom_and_may_have_moved_the_defect": 2, "atoms_with_most_spin": [{"atom": "Al18", "spin": 0.25, "from_where_the_vacancy_was_made_angstrom": 4.2, "bonds": "O at 1.78, O at 1.95, O at 1.97, O at 1.97, O at 1.98 Å"}, {"atom": "Al2", "spin": 0.15, "from_where_the_vacancy_was_made_angstrom": 2.7, "bonds": "O at 1.78, O at 1.80, O at 1.81, O at 1.81 Å"}, {"atom": "Hf41", "spin": 0.15, "from_where_the_vacancy_was_made_angstrom": 5.5, "bonds": "O at 2.01, O at 2.03, O at 2.10, O at 2.15, O at 2.17, O at 2.18 Å"}], "unpaired_electrons_tried_in_either_method": [1], "starts": {"HSE06": 1, "r²SCAN": 29}, "largest_force_ev_per_angstrom": 0.042, "relaxed_positions_of_atoms_that_moved_over_0.15_angstrom": {"Al1": [2.66, 3.09, 4.4], "Al2": [7.47, 3.45, 4.11], "Al12": [9.59, 4.08, 2.07], "Al28": [10.35, 3.84, 5.09], "Hf32": [9.68, 1.04, 7.19], "Hf41": [6.95, 3.18, 7.23], "Hf42": [6.31, 0.44, 5.45], "O63": [0.15, 5.05, 1.71], "O64": [8.94, 2.92, 7.46], "O76": [7.07, 2.25, 2.83], "O77": [8.03, 10.66, 7.3], "O78": [7.44, 2.16, 5.38], "O85": [7.75, 9.3, 5.17], "O89": [6.26, 7.77, 8.42], "O91": [9.18, 3.8, 3.79], "O95": [8.51, 8.67, 9.0], "O107": [7.65, 9.96, 2.95], "O110": [6.39, 4.9, 3.95], "O111": [8.01, 4.61, 1.52]}}, {"charge": "0", "unpaired_electrons": 0, "carriers": "on or beside the defect", "lowest_of_the_charges_tried_at_fermi_levels": "above 4.46 eV and below 4.70 eV", "formation_energy_in_hse06_ev": 6.19, "formation_energy_in_r2scan_ev": 6.45, "O_atoms_that_moved_over_1.2_angstrom_and_may_have_moved_the_defect": 2, "shortest_new_or_shortened_unbridged_contacts_between_the_films_cations": ["Al2–Hf41 at 2.99 Å"], "other_minima": [{"uncorrected_energy_over_this_in_hse06_ev": 0.14, "unpaired_electrons": 0}], "unpaired_electrons_tried_in_either_method": [0, 2], "starts": {"HSE06": 2, "r²SCAN": 47}, "largest_force_ev_per_angstrom": 0.027, "relaxed_positions_of_atoms_that_moved_over_0.15_angstrom": {"Al1": [2.67, 3.09, 4.41], "Al2": [7.49, 3.59, 4.24], "Al12": [9.61, 4.06, 2.08], "Al28": [10.38, 3.83, 5.11], "Hf41": [6.96, 3.27, 7.16], "O63": [0.17, 5.03, 1.7], "O64": [8.95, 2.95, 7.45], "O71": [5.75, 4.72, 6.48], "O78": [8.14, 1.29, 5.51], "O90": [0.24, 1.91, 5.65], "O91": [9.23, 3.79, 3.79], "O105": [1.36, 4.32, 4.42], "O111": [8.02, 4.57, 1.54]}}, {"charge": "−1", "unpaired_electrons": 1, "carriers": "on or beside the defect", "lowest_of_the_charges_tried_at_fermi_levels": "above 4.70 eV and below 5.35 eV", "formation_energy_in_hse06_ev": 10.9, "formation_energy_in_r2scan_ev": 10.28, "correction_included_in_hse06_ev": 0.19, "O_atoms_that_moved_over_1.2_angstrom_and_may_have_moved_the_defect": 1, "shortest_new_or_shortened_unbridged_contacts_between_the_films_cations": ["Al14–Hf30 at 2.96 Å"], "atoms_with_most_spin": [{"atom": "Hf37", "spin": 0.31, "from_where_the_vacancy_was_made_angstrom": 3.8, "bonds": "O at 2.04, O at 2.10, O at 2.13, O at 2.17, O at 2.30, O at 2.34 Å"}, {"atom": "Hf33", "spin": 0.25, "from_where_the_vacancy_was_made_angstrom": 2.3, "bonds": "O at 2.04, O at 2.07, O at 2.15, O at 2.18, O at 2.19, O at 2.33 Å"}], "unpaired_electrons_tried_in_either_method": [1], "starts": {"HSE06": 1, "r²SCAN": 40}, "largest_force_ev_per_angstrom": 0.048, "relaxed_positions_of_atoms_that_moved_over_0.15_angstrom": {"Al14": [7.4, 6.3, 1.29], "O101": [7.94, 4.6, 1.71]}}, {"charge": "−2", "unpaired_electrons": 0, "carriers": "on or beside the defect", "lowest_of_the_charges_tried_at_fermi_levels": "above 5.35 eV", "formation_energy_in_hse06_ev": 16.24, "formation_energy_in_r2scan_ev": 14.74, "correction_included_in_hse06_ev": 0.6, "O_atoms_that_moved_over_1.2_angstrom_and_may_have_moved_the_defect": 1, "shortest_new_or_shortened_unbridged_contacts_between_the_films_cations": ["Al14–Hf30 at 2.92 Å"], "unpaired_electrons_tried_in_either_method": [0], "starts": {"HSE06": 1, "r²SCAN": 29}, "largest_force_ev_per_angstrom": 0.044, "relaxed_positions_of_atoms_that_moved_over_0.15_angstrom": {"Al14": [7.44, 6.3, 1.21], "Hf29": [7.64, 8.42, 7.24], "Hf30": [4.82, 6.79, 10.83], "Hf37": [7.72, 6.34, 9.35], "O43": [5.81, 7.08, 5.87], "O66": [7.15, 4.5, 8.66], "O101": [7.95, 4.61, 1.74]}}]}